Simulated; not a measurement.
{"formula": "Sr2PdAu3Zn4", "space_group": "P-4m2", "property": "orbital make-up of the electronic states", "method": {"name": "r²SCAN, with Löwdin's projections of the states", "program": "our DFT code", "known_error": "In our tests on 61 crystals, our DFT code and VASP agreed within 0.05 eV on a centre and 1 point on a share nine times in ten, but another choice of orbitals often changes a share by 10 to 60% of itself, and typically moves a centre by 0.1 eV, or by 0.3 for an early metal's d and 0.7 for a metal's p."}, "notes": ["Our DFT code projects the states on free atoms' orbitals, made orthogonal by Löwdin's method, and our own script averages over energy, so counts and shares are approximate.", "A shell's centre is the mean energy of the middle 80% of its filled states, over all its element's atoms, and its marks are the means around their 10% and 90% points. Its count includes its share of the bonds, so a formally empty shell has one too.", "In our tests against measurement (in arXiv:1505.05245 and arXiv:2007.11150), r²SCAN put the d states of Zn and Cd 1.6 to 3.2 eV too high.", "Energies are from the Fermi level, and states are counted down to −12 eV, or −17 for Zn 3d. A shell may have gaps between its marks, so its centre is a mean and needn't be a level. Weight in a distant band can pull a mark far out, and the centre too.", "Densities of states are of both spins, and are converged to about 5%, except beside narrow peaks and in dips. Those at the Fermi level are averaged over about 0.1 eV, so beside a steep edge they take in its tail.", "The empty d shell of Sr is projected on for the shares, and not for the counts.", "The d shell of Sr is wide enough to take in part of the neighbours' states, so its weight at the Fermi level can be too high.", "These states are calculated without spin–orbit coupling, which would split Au 5d."], "caution": "Some of these results are doubtful; see the notes after them.", "values": {"filled_shells": {"Pd 4d": {"electrons_per_atom": 9.7, "centre_eV": -2.8, "lower_mark_eV": -4.3, "upper_mark_eV": -1.9}, "Au 5d": {"electrons_per_atom": 9.8, "centre_eV": -4.94, "lower_mark_eV": -6.5, "upper_mark_eV": -4.0}, "Zn 3d": {"electrons_per_atom": 10.0, "centre_eV": -7.49, "lower_mark_eV": -7.7, "upper_mark_eV": -6.7}}, "states_at_the_fermi_level_per_eV_per_atom": 0.42, "mean_states_per_eV_per_atom_in_ranges_from_the_fermi_level": {"−1.5 to 0 eV": 0.31, "−0.3 to 0 eV": 0.41, "0 to 0.3 eV": 0.45, "0 to 1.5 eV": 0.45}, "shares_at_the_fermi_level_percent": {"Sr 4d": 26, "Au 5d": 5, "Pd 4d": 4, "Zn 3d": 1, "the rest": 65}, "states_at_the_fermi_level_per_eV_per_atom_of_its_element": {"Sr 4d": 0.54, "Pd 4d": 0.19, "Au 5d": 0.064, "Zn 3d": 0.006}}, "structure": {"cell": {"a": 4.513, "c": 10.221}, "sites": [["Sr", "2g", 0, 0.5, 0.2435], ["Pd", "1a", 0, 0, 0], ["Au", "1b", 0.5, 0.5, 0], ["Au", "2g", 0, 0.5, 0.6296], ["Zn", "1c", 0.5, 0.5, 0.5], ["Zn", "1d", 0, 0, 0.5], ["Zn", "2g", 0, 0.5, 0.8802]], "relaxed_in": "r²SCAN", "starting_structure": "a calculated one from the Alexandria database"}, "ground_state": {"method": "r²SCAN", "program": "our DFT code", "energy_above_hull_meV_per_atom": 24, "magnetic_order": "none"}, "notes_on_the_results": {"notes": ["Within 1.5 eV of the Fermi level the density of states, per eV and atom and averaged over about 0.1 eV, is highest (0.48) at +0.85 eV. Within 1.5 eV of the Fermi level it is lowest (0.22) at −1.10 eV.", "The rest of the states lies in shells that aren't named, such as most elements' outer s, or in no orbital, as between the atoms. At the Fermi level it is so large that the named shells are a poor description. Most metals' empty p shells aren't projected on, so their neighbours' counts and shares take in part of that weight."]}, "run_times": {"this_property": ["Our DFT code, r²SCAN single point with density of states, 2 runs (10 atoms, 256 k-points, 1,575-point k-mesh for the density of states): 30 to 35 s each on 16 vCPUs (AMD EPYC).", "Of these, the runs added for the analysis of the shells (methods run: r²SCAN) used 9.3 vCPU-minutes.", "Of these, the runs added for the analysis of the Fermi level (methods run: r²SCAN) used 8.0 vCPU-minutes.", "A calculation may also rest on runs that weren't added for it."]}}